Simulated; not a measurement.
{"formula": "Rb2PuI6", "space_group": "P-1", "property": "magnetic ground state among collinear orders", "method": {"name": "r²SCAN+rVV10", "program": "dft", "known_error": "On compounds of Ce, Yb and the actinides in our tests, it told rightly whether a magnet has a net moment or is an antiferromagnet in 29 of 41, and gave moments to 30 of 43 that have no magnetic order."}, "notes": ["The moments are spins alone, and a site's is that within a sphere whose radius is about 0.4 of its atom's shortest bond.", "A label such as I3 counts that element's sites, in the structure's order.", "The values with spin–orbit coupling rest on a further run, with no atom moved and the spins started along c. All the others leave it out. A small change in an actinide's spin doesn't show that the coupling matters little.", "A partly filled 5f shell has several states in r²SCAN, and a calculation can end in one that is up to 0.1 eV per atom above the lowest, with another gap and another ranking of the magnetic orders. An order of the 5f electrons can distort a crystal far more here than it really does: in our tests it strained a cubic one by 3.5%.", "The moments on plutonium are the spins alone, without the orbital moment, which opposes the spin and is usually as large or larger. The real moments on plutonium, and their order, may be quite different, or they may vanish.", "r²SCAN puts the filled 5f levels of plutonium too high and the empty ones too low, so the real gap may be much wider than r²SCAN's, as it was by 1.5 to 2 eV in our tests of three dioxides."], "caution": "Some of these results are doubtful; see the notes after them.", "values": {"magnetic_order": "antiferromagnetic", "kind_of_order_is_decided_in_this_method": true, "net_moment_μB_per_formula_unit": 0.0, "site_moments_μB": {"Pu": [4.31, -4.31], "I3": [0.07, -0.07], "I2": [0.05, -0.05], "I1": [0.06, -0.06]}, "with_spin_orbit": {"sizes_of_spin_moments_μB": {"Pu": 4.09}}, "without_it_on_the_same_k_points": {"sizes_of_spin_moments_μB": {"Pu": 4.31}}, "list_of_orders": [{"order": "spins opposed in all of the Pu–Pu pairs at 7.98 Å, none at 8.07 Å and none at 8.25 Å", "energy_meV_per_magnetic_atom": -3.2}, {"order": "the ground state's order (spins opposed in all of the Pu–Pu pairs at 7.98 Å, none at 8.07 Å and all at 8.25 Å)", "energy_meV_per_magnetic_atom": -2.1}, {"order": "spins opposed in all of the Pu–Pu pairs at 7.98 Å, all at 8.07 Å and all at 8.25 Å", "energy_meV_per_magnetic_atom": -1.9}, {"order": "spins opposed in none of the Pu–Pu pairs at 7.98 Å, all at 8.07 Å and all at 8.25 Å", "energy_meV_per_magnetic_atom": -1.8}, {"order": "parallel spins", "energy_meV_per_magnetic_atom": 0}]}, "structure": {"cell": {"a": 7.984, "b": 8.072, "c": 8.249, "alpha": 117.73, "beta": 118.81, "gamma": 90.2}, "sites": [["Rb", "2i", 0.2557, 0.7472, 0.5002], ["Pu", "1a", 0, 0, 0], ["I", "2i", 0.2007, 0.3164, 0.0064], ["I", "2i", 0.2336, 0.2498, 0.4919], ["I", "2i", 0.3176, 0.8047, 0.0104]], "relaxed_in": "r²SCAN+rVV10", "starting_structure": "a calculated one, made by putting other elements into a structure from the Materials Project or the Crystallography Open Database and relaxing it with the learned potential PET-OMat"}, "ground_state": {"method": "r²SCAN+rVV10", "program": "dft", "energy_above_hull_meV_per_atom": 13}, "notes_on_the_results": {"notes": ["By their coarse meshes of k-points, the list's energies can be several meV off.", "The crystal's relaxation began in space group R-3 with 9 atoms in the primitive cell, and didn't keep that symmetry.", "Another structure of this formula, one from Alexandria in space group P2_1/c, lies 6 meV per atom below the crystal.", "Spins are opposed in all of the Pu–Pu pairs at 7.98 Å and in none at 8.07 Å. The spins form alternating (1 0 −1) layers, 6.7 Å apart. With its spins parallel, the net moment is 4.00 μB per formula unit, which counts the spin outside the spheres too.", "No state is clearly lower than this one, of those found from 18 collinear starts. The list's distances and energies, per Pu, are from rougher runs with fewer k-points, on one structure close to the final one. With the two compared states relaxed and with the full k-points, this state lies 2.9 meV per Pu below parallel spins. With the full k-points, and relaxed, the order that promised the most (at −3.2 in the rougher runs) lies 0.4 meV per Pu below this state. The list leaves out further states, from −1.8 up.", "The states in the list of orders may have different fillings of the f orbitals, and much of their differences in energy may not be a coupling of the spins.", "Parallel spins gain 152 meV per Pu by a distortion that changes the crystal's symmetry, to which an opposed order led, and the comparison allows for that. Much of that gain may come from another filling of the f orbitals, and not from the atoms' moves.", "The ground state's band edges weren't searched for again with spin–orbit coupling, so its gap with that may be too wide."]}}